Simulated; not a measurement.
{"formula": "FeNbO4", "space_group": "Pnc2", "property": "band gap", "method": {"name": "HSE06, without phonons or spin–orbit coupling", "program": "dft", "known_error": "In our tests on 44 magnetic insulators of 3d metals, HSE06 missed the measured gap, mostly an edge of absorption, by 0.7 eV on average, and was usually too wide."}, "notes": ["HSE06's band edges were sought on its k-mesh, at points where the ground state's bands lie at or near their edges, and where its own levels pointed to a narrower gap. So a place that symmetry doesn't fix is usually taken from those bands, and is only rough.", "Excitations within a partly filled d shell can absorb light far below this gap.", "Coordinates of k are in the reciprocal axes of the conventional cell.", "The remaining notes are on the crystal's structure and ground state.", "r²SCAN+U can choose the wrong magnetic order, or give one to a crystal that really has none."], "caution": "The crystal's structure or ground state is in some doubt; see the notes after the results.", "structure": {"cell": {"a": 4.978, "b": 4.686, "c": 5.634}, "sites": [["Fe", "2a", 0, 0, 0], ["Nb", "2b", 0.5, 0, 0.3589], ["O", "4c", 0.1803, 0.2245, 0.2795], ["O", "4c", 0.332, 0.7293, 0.5554]], "relaxed_in": "r²SCAN+U (U = 2.5 eV on Fe)", "starting_structure": "a calculated one from the Alexandria database"}, "values": {"band_gap_eV": 3.61, "gap_type": "indirect", "valence_top_at": "near k = (0.19, 0.25, 0)", "conduction_bottom_at": "Γ", "least_direct_gap_eV": 3.67, "least_direct_gap_at": "near k = (0.26, 0.05, 0.5)", "sizes_of_the_largest_moments_within_atomic_spheres_μB": {"Fe": 4.04}}, "measured": ["Measured on NbFeO4 (alloy, Pbcn): band gap 2.08 eV (photoelectrochemical spectral response).", "Measured on FeNbO4 (phase not stated): optical gap 2.05 eV (indirect, photoelectrolysis quantum efficiency)."], "ground_state": {"method": "r²SCAN+U", "program": "dft", "energy_above_hull_meV_per_atom": 12, "band_gap_eV": 2.61, "magnetic_order": "antiferromagnetic"}, "notes_on_the_results": {"notes": ["The remaining notes are on the crystal's structure and ground state.", "The crystal lies 12 meV per atom above another structure of this formula, a measured one (COD 2002235) in space group P2/c."]}, "run_times": {"this_property": ["HSE06 single point with band energies (12 atoms, 54 k-points, bands at 12 k-points, spin-polarised): 26 s on 16 vCPUs (AMD EPYC)."]}}